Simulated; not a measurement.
{"step": "CH2NH* → CHNH* + H*", "face": "θ-CuAl₂(101)", "about": "Part of a network of reactions for the thermal atomic layer deposition of CuAl2 on itself. The slab was cut from the crystal at rev-vdW-DF2's lattice (a = 6.044, c = 4.870 Å), and is 6.3 Å thick, with its lowest 42% of atoms held and Al and Cu outermost. In rev-vdW-DF2 its surface energy is 20% above that of the lowest face that was tried, (001), at chemical potentials midway between those of the film's equilibria with its two neighbouring solids. In rev-vdW-DF2's tests of this slab with Cl, CO and an adatom, a finer k-mesh than the energies' moved an energy of adsorption by up to 0.03 eV (2.5%), a wider cell (where the site was the same) by 0.01 eV (1.1%), and more held layers by 0.11 eV (10.4%), where the percentages are of those energies' mean size. By rev-vdW-DF2's static energies this ending would take up more Al even at the film's Al-poor limit, so a lone fragment here binds to a face that would probably be partly covered. The film is taken to be this form of the crystal, though it may grow in another, or be amorphous.", "method": "Plane-wave PAW DFT in our DFT code. rev-vdW-DF2 made the structures and vibrations, from starts that learned potentials proposed, and r²SCAN+rVV10, optB88-vdW and RPBE are single points on those structures. optB88-vdW is close kin to rev-vdW-DF2, so their agreement shows little, and RPBE has no dispersion, so it binds large fragments too weakly. A star marks what is adsorbed. Each fragment is alone in its cell on a clean face, where a film that grows is crowded and rough. Energies are electronic, with no zero-point energy unless they say so. The slab is Al48Cu24, with its lowest 30 atoms held, in a cell of 1.41 nm² by 22.5 Å, with a dipole correction. Its k-mesh is 2×2 shifted for structures and 3×3 shifted for energies, which are extrapolated from a Gaussian smearing of 0.2 eV. Each energy had a search for lower electronic states. rev-vdW-DF2's also tested for a magnet, and the other methods have spin only where it found one. Wavenumbers are with the slab held still, so by the reduced mass the stretch of a bond to one of its atoms is too low, by up to about half where that atom is much the lighter. Reactants and products are each at their lowest found, and apart, from runs that aren't among those timed here. Free molecules and solids were relaxed in rev-vdW-DF2 too, in cells and meshes of their own, and each method has one cutoff for them and the slab. Atoms count as bonded within 1.22 times the sum of their covalent radii plus 0.1 Å, and hollows of different stacking aren't told apart.", "search": "The learned potential PET-MAD began 18 scans and 40 guesses with the bonds half made, and refined the lowest, which it also tried at 24 other places. Another learned potential climbed from 32 copies of the lowest tops. DFT tried 4 of the lowest paths, and a lower one may exist. Moves between sites and conformers are taken to be faster than the step. One calculator jumped between all these structures, which is the likely cause of any warning on its trajectory's energy.", "known_errors": ["Against 15 barriers of small molecules on Ru, Rh, Ir and NiAl, derived from measurements (three are those of functionals that match molecular beams, one of them RPBE), the mean absolute error was 0.41 eV (46% of the mean size) in rev-vdW-DF2, 0.50 (55%) in r²SCAN+rVV10, 0.35 (39%) in optB88-vdW and 0.16 (18%) in RPBE. On average rev-vdW-DF2 put the 7 from the gas 0.56 eV (77%) too low, the 5 splittings on the surface 0.29 eV (31%) too low and the 3 recombinations 0.28 eV (22%) too high. In rev-vdW-DF2, 29 differences between them of over 0.2 eV (0.87 on average) were 58% off, and 86% had the right sign. So rev-vdW-DF2 missed our pass mark (0.2 eV and 25%, with differences under 50% off and 85% right in sign). RPBE met it. Trends between faces are barely tested. No measured case had a halogen, a precursor or a large ligand, or was on Mo or a silicide.", "A random 162 steps were searched again on PET-MAD alone, about three times as hard and from another seed. In rev-vdW-DF2 its top was over 0.1 eV lower (about 14% of a typical barrier) in 24, and that much higher in 11. Only 10 of the lower ones were converged saddles that lead to the products, and those were at most 0.5 eV lower.", "As a test of the program alone, VASP made r²SCAN+rVV10 single points on the same structures for 1099 steps of smaller fragments without spin. Its barriers differed from our DFT code's by a mean 0.004 eV (0.6% of their mean size), and by at most 0.03."], "outcome": "The top is a saddle that was converged on DFT's forces, with a negative curvature along its mode. DFT relaxations from its two sides gave the structures before and after it. Those could stop at 0.05 eV/Å, so either may be a shelf and no true minimum.", "top_above_the_reactants_eV": {"rev-vdW-DF2": 1.15, "r²SCAN+rVV10": 1.11, "optB88-vdW": 1.22, "RPBE": 1.14, "range": "0.11 eV, 10% of their mean size (0.11 eV without RPBE)"}, "top_above_the_free_molecule_eV": {"rev-vdW-DF2": -0.51, "r²SCAN+rVV10": -0.76, "optB88-vdW": -0.49, "RPBE": 0.19, "range": "0.95 eV, 195% of their mean size (0.27 eV without RPBE)", "signs": "differ, but only by RPBE's"}, "reaction_energy_eV": {"rev-vdW-DF2": 0.42, "r²SCAN+rVV10": 0.26, "optB88-vdW": 0.45, "RPBE": 0.4, "range": "0.19 eV, 50% of their mean size (0.19 eV without RPBE)", "signs": "agree"}, "rates": {"about": "By transition-state theory, at kT/h over the highest in free energy of the top and the two sides, with no tunnelling, diffusion or count of equivalent paths. Where two fragments meet, a constant is per site, and is to be multiplied by both coverages. The adsorbate's atoms vibrate harmonically on a rigid slab, with imaginary modes and those under 50 cm⁻¹ raised to that, which understates the entropy of what is loosely bound.", "°C": [200, 300, 400], "forward": {"rev-vdW-DF2_zero_point_change_to_the_top_eV": -0.19, "rev-vdW-DF2_prefactor_over_the_top_at_300_°C_per_s": "1.9e+13", "log10_rate_constant_per_s": {"rev-vdW-DF2": [3.0, 4.9, 6.2], "r²SCAN+rVV10": [3.4, 5.2, 6.5], "optB88-vdW": [2.2, 4.2, 5.7], "RPBE": [3.1, 4.9, 6.3], "range": [1.2, 1.0, 0.8], "range_without_RPBE": [1.2, 1.0, 0.8]}}, "backward": {"rev-vdW-DF2_zero_point_change_to_the_top_eV": -0.06, "rev-vdW-DF2_prefactor_over_the_top_at_300_°C_per_s": "1.1e+13", "log10_rate_constant_per_s": {"rev-vdW-DF2": [5.8, 7.1, 8.0], "r²SCAN+rVV10": [4.5, 6.0, 7.1], "optB88-vdW": [5.4, 6.8, 7.7], "RPBE": [5.7, 7.0, 8.0], "range": [1.3, 1.1, 0.9], "range_without_RPBE": [1.3, 1.1, 0.9]}}, "from_the_gas": {"about": "Of an ideal gas that is trapped at every collision, and then either leaves or takes this step, on 15 sites a nm².", "collisions_per_site_and_s_at_10_Pa": [15000.0, 14000.0, 13000.0], "log10_chance_per_collision": {"rev-vdW-DF2": [0.0, 0.0, -0.2], "r²SCAN+rVV10": [0.0, 0.0, 0.0], "optB88-vdW": [0.0, -0.1, -0.2], "RPBE": [-5.3, -5.1, -4.9], "range": [5.3, 5.1, 4.9], "range_without_RPBE": [0.0, 0.1, 0.2]}}}, "in_rev-vdW-DF2": {"apart": {"CH2NH*": "C to 1 Al; N to 1 Al and 1 Cu", "CHNH*": "C to 1 Al and 1 Cu; N to 1 Al and 1 Cu", "H*": "H to 1 Al and 1 Cu"}, "along_the_path": {"before": {"eV_against_the_top_on_the_structures_mesh": -1.02, "parting_C1–H3_Å": 1.11, "bonded": "C to 1 Al; N to 1 Al and 1 Cu"}, "top": {"eV_against_the_top_on_the_structures_mesh": 0.0, "parting_C1–H3_Å": 1.62, "bonded": "C to 1 Al and 1 Cu; H to 1 Al and 1 Cu; N to 1 Al"}, "after": {"eV_against_the_top_on_the_structures_mesh": -0.74, "parting_C1–H3_Å": 3.92, "bonded": "C to 1 Al and 1 Cu; H to 1 Al and 1 Cu; N to 1 Al and 1 Cu"}}, "at_the_top": {"bonds_to_the_slab_Å": {"C1–Al(s)": [2.04], "C1–Cu(s)": [2.31], "H3–Cu(s)": [1.77], "H3–Al(s)": [1.89], "N4–Al(s)": [1.89]}, "own_bonds_Å": {"C1–H2": 1.1, "C1–N4": 1.37, "N4–H5": 1.02}, "bader_charge_e": -1.36, "bader_charges_e": {"C1": -0.14, "H2": 0.04, "H3": -0.22, "N4": -1.4, "H5": 0.37}, "work_function_eV": {"clean": 4.6, "with_it": 4.22}, "d_band_centre_of_the_bonded_atoms_when_clean_eV": -3.3, "largest_move_of_a_slab_atom_Å": 0.38, "wavenumbers_cm-1": "827i 117 241 279 413 522 593 723 895 1089 1139 1218 1332 2961 3364", "structure_Å": "C1 0.00 0.00 1.11; H2 0.55 -0.35 2.00; H3 0.92 1.29 0.74; N4 -1.30 0.36 1.32; H5 -1.60 0.41 2.30; Al(s) 0.92 0.08 -0.71; Cu(s) -1.02 -1.56 -0.26; Cu(s) 1.90 2.39 -0.23; Al(s) -2.36 0.98 -0.12"}}, "notes": ["No barrier was sought between the gas and its adsorbed state."], "run_times": ["a search for a fragment's poses with the learned potential PET-MAD (77 atoms): 235 s on 16 vCPUs (Intel Xeon).", "a search for a step's saddles with the learned potential PET-MAD (77 atoms): 746 s on 16 vCPUs (Intel Xeon).", "rev-vdW-DF2 search for a saddle and its ends in our DFT code, with the learned potential PET-MAD choosing the steps, 2 runs (77 atoms): 385 to 1,416 s each on 16 vCPUs (AMD EPYC, Intel Xeon).", "rev-vdW-DF2 relaxation of a slab in our DFT code (72 atoms): 53 s on 16 vCPUs (Intel Xeon).", "rev-vdW-DF2 single point on a slab in our DFT code, with a search for lower electronic states, 3 runs (72 to 77 atoms): 18 to 339 s each on 16 vCPUs (AMD EPYC, Intel Xeon).", "r²SCAN+rVV10 single point on a slab in our DFT code, with a search for lower electronic states, 2 runs (72 to 77 atoms): 152 to 444 s each on 16 vCPUs (Intel Xeon).", "optB88-vdW single point on a slab in our DFT code, with a search for lower electronic states, 2 runs (72 to 77 atoms): 28 to 40 s each on 16 vCPUs (AMD EPYC).", "RPBE single point on a slab in our DFT code, with a search for lower electronic states, 2 runs (72 to 77 atoms): 21 to 58 s each on 16 vCPUs (AMD EPYC, Intel Xeon).", "searches for saddles and their ends with a learned potential, and not DFT (77 atoms): 18 s on one shared H100.", "rev-vdW-DF2 force constants of an adsorbate by finite differences in our DFT code (77 atoms): 1,032 s on 16 vCPUs (Intel Xeon)."]}